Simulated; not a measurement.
{"formula": "Bi2O2(BO3)", "space_group": "Cmc2_1", "property": "orbital make-up of the electronic states", "method": {"name": "r²SCAN, with Löwdin's projections of the states", "program": "our DFT code", "known_error": "In our tests on 61 crystals, our DFT code and VASP agreed within 0.05 eV on a centre and 1 point on a share nine times in ten, but another choice of orbitals often changes a share by 10 to 60% of itself, and typically moves a centre by 0.1 eV, or by 0.3 for an early metal's d and 0.7 for a metal's p."}, "notes": ["Our DFT code projects the states on free atoms' orbitals, made orthogonal by Löwdin's method, and our own script averages over energy, so counts and shares are approximate.", "A shell's centre is the mean energy of the middle 80% of its filled states, over all its element's atoms, and its marks are the means around their 10% and 90% points. Its count includes its share of the bonds, so a formally empty shell has one too.", "What a shell has below the lowest energy that is counted, as in the 2s bands of N, O and F, is left out, so its count can be short.", "Energies are from the Fermi level, and states are counted down to −12 eV, or −17 for Bi 6s. A shell may have gaps between its marks, so its centre is a mean and needn't be a level. Weight in a distant band can pull a mark far out, and the centre too.", "Densities of states are of both spins, and are converged to about 5%, except beside narrow peaks and in dips. Those at the Fermi level are averaged over about 0.1 eV, so beside a steep edge they take in its tail.", "The rest of the states lies in shells that aren't named, such as most elements' outer s, or in no orbital, as between the atoms.", "These states are calculated without spin–orbit coupling, which would split Bi 6p."], "caution": "The crystal's structure or ground state is in some doubt; see the notes after the results.", "values": {"filled_shells": {"Bi 6s": {"electrons_per_atom": 1.7, "centre_eV": -8.4, "lower_mark_eV": -10.3, "upper_mark_eV": -0.8}, "Bi 6p": {"electrons_per_atom": 1.2, "centre_eV": -4.18, "lower_mark_eV": -6.1, "upper_mark_eV": -2.0}, "B 2p": {"electrons_per_atom": 1.0, "centre_eV": -4.72, "lower_mark_eV": -6.2, "upper_mark_eV": -2.8}, "O 2p": {"electrons_per_atom": 4.9, "centre_eV": -3.07, "lower_mark_eV": -6.3, "upper_mark_eV": -1.0}}, "states_at_the_fermi_level_per_eV_per_atom": 0.28, "mean_states_per_eV_per_atom_in_ranges_from_the_fermi_level": {"−1.5 to 0 eV": 0.48, "−0.3 to 0 eV": 0.34, "0 to 0.3 eV": 0.3, "0 to 1.5 eV": 0.083}, "shares_at_the_fermi_level_percent": {"O 2p": 77, "Bi 6s": 18, "Bi 6p": 2, "the rest": 2}, "states_at_the_fermi_level_per_eV_per_atom_of_its_element": {"Bi 6s": 0.2, "Bi 6p": 0.025, "B 2p": 0.011, "O 2p": 0.34}}, "structure": {"cell": {"a": 13.734, "b": 5.427, "c": 5.495}, "sites": [["Bi", "8b", 0.1579, 0.2297, 0], ["B", "4a", 0, 0.3055, 0.4333], ["O", "4a", 0, 0.4403, 0.9551], ["O", "8b", 0.0878, 0.1859, 0.4175], ["O", "8b", 0.2417, 0.4982, 0.2294]], "relaxed_in": "r²SCAN", "starting_structure": "a calculated one from the Materials Project"}, "ground_state": {"method": "r²SCAN", "program": "our DFT code", "energy_above_hull_meV_per_atom": 77, "magnetic_order": "none"}, "notes_on_the_results": {"notes": ["Within 1.5 eV of the Fermi level the density of states, per eV and atom and averaged over about 0.1 eV, is highest (0.89) at −1.25 eV. Within 1.5 eV of the Fermi level it is lowest (0.000) at the upper end of that range.", "The remaining notes are on the crystal's structure and ground state.", "By the formula's charges, its Bi has a partly filled s shell, so in the real crystal those ions may split into two valences and open a gap. In our tests BaBiO₃, SrBiO₃ and BiO₂ were metals with one Bi site, but had gaps in lower forms with two."]}, "run_times": {"this_property": ["Our DFT code, r²SCAN single point with density of states (16 atoms, 7×7×7 k-mesh, 2,028-point k-mesh for the density of states): 63 s on 16 vCPUs (AMD EPYC)."]}}